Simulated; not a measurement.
{"formula": "GdAl2Si2", "space_group": "P-3m1", "property": "orbital make-up of the electronic states", "method": {"name": "r²SCAN, with Löwdin's projections of the states", "program": "our DFT code", "known_error": "In our tests on 61 crystals, our DFT code and VASP agreed within 0.05 eV on a centre and 1 point on a share nine times in ten, but another choice of orbitals often changes a share by 10 to 60% of itself, and typically moves a centre by 0.1 eV, or by 0.3 for an early metal's d and 0.7 for a metal's p."}, "notes": ["Our DFT code projects the states on free atoms' orbitals, made orthogonal by Löwdin's method, and our own script averages over energy, so counts and shares are approximate.", "A shell's centre is the mean energy of the middle 80% of its filled states, over all its element's atoms, and its marks are the means around their 10% and 90% points. Its count includes its share of the bonds, so a formally empty shell has one too.", "r²SCAN puts Gd's filled 4f states about 3 eV too high, and its empty ones too low.", "Energies are from the Fermi level, and states are counted down to −12 eV, or −17 for Gd 5d, Al 3p and Si 3p. A shell may have gaps between its marks, so its centre is a mean and needn't be a level. Weight in a distant band can pull a mark far out, and the centre too.", "Densities of states are of both spins, and are converged to about 5%, except beside narrow peaks and in dips. Those at the Fermi level are averaged over about 0.1 eV, so beside a steep edge they take in its tail.", "The rest of the states lies in shells that aren't named, such as most elements' outer s, or in no orbital, as between the atoms. Most metals' empty p shells aren't projected on, so their neighbours' counts and shares take in part of that weight.", "The d shell of Gd is wide enough to take in part of the neighbours' states, so its weight in the filled states and at the Fermi level can be too high.", "These states are calculated without spin–orbit coupling, which would split Gd 4f.", "The remaining notes are on the crystal's structure and ground state.", "r²SCAN can choose the wrong magnetic order in a metal."], "caution": "The crystal's structure or ground state is in some doubt; see the notes after the results.", "values": {"filled_shells": {"Gd 5d": {"electrons_per_atom": 2.3, "centre_eV": -2.99, "lower_mark_eV": -7.6, "upper_mark_eV": -0.4}, "Gd 4f": {"electrons_per_atom": 7.1, "centre_eV": -5.8, "lower_mark_eV": -5.9, "upper_mark_eV": -5.7}, "Al 3p": {"electrons_per_atom": 1.9, "centre_eV": -4.95, "lower_mark_eV": -9.6, "upper_mark_eV": -1.9}, "Si 3p": {"electrons_per_atom": 3.1, "centre_eV": -3.49, "lower_mark_eV": -6.3, "upper_mark_eV": -1.6}}, "states_at_the_fermi_level_per_eV_per_atom": 0.34, "mean_states_per_eV_per_atom_in_ranges_from_the_fermi_level": {"−1.5 to 0 eV": 0.2, "−0.3 to 0 eV": 0.28, "0 to 0.3 eV": 0.34, "0 to 1.5 eV": 1.22}, "shares_at_the_fermi_level_percent": {"Gd 5d": 45, "Al 3p": 16, "Si 3p": 13, "Gd 4f": 3, "the rest": 23}, "states_at_the_fermi_level_per_eV_per_atom_of_its_element": {"Gd 5d": 0.78, "Gd 4f": 0.057, "Al 3p": 0.14, "Si 3p": 0.11}}, "structure": {"cell": {"a": 4.185, "c": 6.676}, "sites": [["Gd", "1a", 0, 0, 0], ["Al", "2d", "1/3", "2/3", 0.359], ["Si", "2d", "1/3", "2/3", 0.737]], "relaxed_in": "r²SCAN", "starting_structure": "a measured one from the Crystallography Open Database"}, "ground_state": {"method": "r²SCAN", "program": "our DFT code", "energy_above_hull_meV_per_atom": 0, "magnetic_order": "ferromagnetic", "kind_of_order_is_decided_in_this_method": false}, "notes_on_the_results": {"notes": ["Within 1.5 eV of the Fermi level the density of states, per eV and atom and averaged over about 0.1 eV, is highest (4.00) at +1.30 eV. It stays above half of that from +1.12 to +1.43 eV. Within 1.5 eV of the Fermi level it is lowest (0.15) at −1.15 eV.", "The remaining notes are on the crystal's structure and ground state.", "The magnetic order is undecided, since the lowest states are too close to rank with confidence."]}, "run_times": {"this_property": ["Our DFT code, r²SCAN single point with density of states (5 atoms, 600 k-points, 3,240-point k-mesh for the density of states, spin-polarised): 17 s on 16 vCPUs (AMD EPYC)."]}}